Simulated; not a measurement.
{"material": "AgMg(110) on SiC(110) (zinc blende structure)", "family": "metal films on covalent crystals", "design": {"metal": "AgMg(110)", "substrate": "SiC(110)"}, "interface": "AgMg(110) on SiC(110) (zinc blende structure)", "metal_structure": "caesium chloride", "model": "A clean film on a clean face, at 0 K. It is strained to a common cell with at least six of its atoms to a layer, and never to a smaller one or a multiple of that, even where the two lattices match, so it usually meets the face at many different sites. The work of adhesion is the work to part them, or twice the metal's surface energy if that is less. The contact angle follows from it by the Young–Dupré equation.", "method": "r²SCAN+rVV10 with PAW at 450 eV, in the DFT code. The learned potential PET-MAD searched for the face's reconstruction and the film's placing, and DFT relaxed the lowest that it found, with the ceramic's lower half held and the film's outer layers rigid. There is no dipole correction. Each material's crystal and surface energy, and an insulator's band edges, were calculated once beforehand, and aren't among this design's timed runs.", "check_against_measurements": {"summary": "This method failed its check. The work of adhesion was compared with published wetting, mostly read at second hand. Nearly all is of liquid drops, whose works were divided by 0.78, the median ratio of the liquids' measured tensions to the calculated surface energies. On 27 pairs, changes were 0.65 J/m² off, where 0.45 was allowed and predicting none gives 0.61, and the values were 0.7 J/m² too high on average, perhaps because the measured faces were oxidised. Changes of metal on one crystal were 0.44 off, against 0.70, and changes of crystal 0.92, against 0.36. The angle was not scored, and the height and the barrier are unchecked. Only six of the listed crystals were compared, and no film of Sb, Bi or a compound.", "properties": {}}, "warnings": ["A barrier below about 1 eV may be no barrier at all, since r²SCAN's Fermi level stops near its own conduction edge, which lies up to 0.8 eV below HSE06's.", "The film is perfectly ordered, and none of its elements is let gather at a face. Its contact angle is only formal."], "work_of_adhesion_J_per_m2": 2.12, "work_to_part_J_per_m2": 2.12, "work_to_part_before_sides_relax_J_per_m2": 2.85, "work_to_part_by_PET_MAD_J_per_m2": 1.84, "given_back_as_sides_relax_J_per_m2": {"film": 0.26, "ceramic": 0.47}, "contact_angle_degrees": 18, "metal_surface_energy_J_per_m2": 1.09, "ceramic_surface_energy_mean_of_both_faces_J_per_m2": 3.4, "first_layer_above_highest_ceramic_atom_angstrom": 1.97, "first_layer_to_nearest_ceramic_atom": {"Ag–C": {"least_angstrom": 2.24, "mean_angstrom": 2.78, "film_atoms": 6, "film_atoms_near_the_least": 3, "near_means_within_angstrom": 0.35}, "Ag–Si": {"least_angstrom": 2.54, "mean_angstrom": 2.75, "film_atoms": 6, "film_atoms_near_the_least": 5, "near_means_within_angstrom": 0.35}, "Mg–C": {"least_angstrom": 2.17, "mean_angstrom": 2.26, "film_atoms": 6, "film_atoms_near_the_least": 6, "near_means_within_angstrom": 0.35}, "Mg–Si": {"least_angstrom": 2.6, "mean_angstrom": 2.69, "film_atoms": 6, "film_atoms_near_the_least": 6, "near_means_within_angstrom": 0.35}}, "in_the_top_angstrom_of_a_cell_of_the_bare_face": "1 C and 1 Si", "area_angstrom2": 93.7, "film_principal_strains": [0.0676, -0.0427], "angle_as_laid_between_film_shortest_in_plane_bond_and_face_shortest_repeat_degrees": 32.2, "k_mesh": [3, 3, 1], "electron_barrier_with_HSE06_edges_eV": 0.7, "ceramic_HSE06_gap_on_its_mesh_eV": 2.22, "barrier_range_over_the_middle_atoms_eV": 0.2, "barrier_definition": "The bulk's HSE06 conduction edge, lined up on the electrostatic potential at the slab's middle atoms, less the slab's r²SCAN+rVV10 Fermi level. The range is the span of those atoms' line-ups. That span is between single sites of a thin, relaxed slab, and isn't the mean's error. In 173 test designs the innermost atoms alone moved the mean by at most about 0.25 eV.", "bulk_HSE06_and_r2SCAN_edges_seconds_on_16_CPUs": 9, "crystals": ["AgMg is indexed in Pm-3m, with a = 3.288 Å, as DFT relaxed it. It started from the Crystallography Open Database's entry 1509456, which PET-MAD relaxed first."], "structure_relaxed_by_PET_MAD": {"cell_angstrom": [[3.077, 8.703, 0.0], [-9.231, 4.352, 0.0], [0.0, 0.0, 27.735]], "elements": ["C", "C", "C", "C", "C", "C", "C", "Si", "Si", "Si", "Si", "Si", "Si", "Si", "C", "C", "C", "C", "C", "C", "C", "Si", "Si", "Si", "Si", "Si", "Si", "Si", "C", "C", "C", "C", "C", "C", "C", "Si", "Si", "Si", "Si", "Si", "Si", "Si", "C", "C", "C", "C", "C", "C", "C", "Si", "Si", "Si", "Si", "Si", "Si", "Si", "C", "C", "C", "C", "C", "C", "C", "Si", "Si", "Si", "Si", "Si", "Si", "Si", "C", "C", "C", "C", "C", "C", "C", "Si", "Si", "Si", "Si", "Si", "Si", "Si", "Mg", "Mg", "Mg", "Mg", "Mg", "Mg", "Ag", "Ag", "Ag", "Ag", "Ag", "Ag", "Mg", "Mg", "Mg", "Mg", "Mg", "Mg", "Ag", "Ag", "Ag", "Ag", "Ag", "Ag", "Mg", "Mg", "Mg", "Mg", "Mg", "Mg", "Ag", "Ag", "Ag", "Ag", "Ag", "Ag", "Mg", "Mg", "Mg", "Mg", "Mg", "Mg", "Ag", "Ag", "Ag", "Ag", "Ag", "Ag"], "positions_angstrom": [[-4.609, 7.654, 5.5], [-4.609, 12.006, 5.5], [-1.532, 7.654, 5.5], [-4.609, 3.303, 5.5], [-7.686, 7.654, 5.5], [1.545, 7.654, 5.5], [-1.532, 3.303, 5.5], [-6.147, 4.153, 5.724], [-6.147, 8.504, 5.724], [-3.07, 4.153, 5.724], [-3.07, 8.504, 5.724], [-6.147, 12.856, 5.724], [0.007, 4.153, 5.724], [0.007, 8.504, 5.724], [-6.15, 5.474, 7.006], [-6.15, 9.826, 7.006], [-3.073, 5.474, 7.006], [-3.073, 9.826, 7.006], [0.004, 1.123, 7.006], [0.004, 5.474, 7.006], [0.004, 9.826, 7.006], [-4.612, 6.537, 6.974], [-4.612, 10.889, 6.974], [-1.535, 6.537, 6.974], [-4.612, 2.186, 6.974], [-7.689, 6.537, 6.974], [1.542, 6.537, 6.974], [-1.535, 2.186, 6.974], [-4.616, 7.615, 8.569], [-4.616, 11.967, 8.569], [-1.539, 7.615, 8.569], [-4.616, 3.264, 8.569], [-7.693, 7.615, 8.569], [1.538, 7.615, 8.569], [-1.539, 3.264, 8.569], [-6.154, 4.352, 8.569], [-6.154, 8.703, 8.569], [-3.077, 4.352, 8.569], [-3.077, 8.703, 8.569], [0.0, 0.0, 8.569], [-0.0, 4.352, 8.569], [-0.0, 8.703, 8.569], [-6.158, 5.44, 10.098], [-6.157, 9.783, 10.113], [-3.074, 5.445, 10.114], [-3.077, 9.785, 10.11], [-0.002, 1.092, 10.096], [0.004, 5.438, 10.099], [0.001, 9.791, 10.102], [-4.617, 6.524, 10.105], [-4.617, 10.87, 10.103], [-1.535, 6.527, 10.102], [-4.614, 2.173, 10.093], [-7.694, 6.522, 10.101], [1.54, 6.524, 10.098], [-1.541, 2.18, 10.106], [-4.619, 7.605, 11.658], [-4.63, 11.967, 11.646], [-1.538, 7.623, 11.654], [-4.616, 3.296, 11.608], [-7.689, 7.601, 11.663], [1.543, 7.639, 11.64], [-1.538, 3.297, 11.652], [-6.165, 4.347, 11.648], [-6.159, 8.674, 11.667], [-3.071, 4.369, 11.686], [-3.083, 8.695, 11.68], [-0.001, 0.012, 11.655], [0.016, 4.341, 11.65], [-0.001, 8.714, 11.673], [-6.16, 5.382, 13.191], [-6.165, 9.755, 13.194], [-3.062, 5.46, 13.239], [-3.083, 9.814, 13.178], [-0.025, 1.099, 13.134], [0.041, 5.448, 13.13], [-0.012, 9.834, 13.133], [-4.624, 6.438, 13.157], [-4.642, 10.784, 13.117], [-1.482, 6.453, 13.108], [-1.561, 10.844, 13.065], [-7.697, 6.419, 13.155], [1.552, 6.464, 13.08], [-1.544, 2.145, 13.134], [-2.654, 6.1, 15.487], [-0.39, 10.032, 15.275], [-5.52, 8.292, 14.898], [-3.685, 12.643, 14.898], [-8.518, 8.928, 14.982], [-6.742, 13.526, 15.12], [-2.842, 8.772, 15.163], [-4.091, 3.944, 14.876], [-6.178, 10.949, 15.411], [-7.533, 6.555, 15.719], [-9.234, 11.676, 15.267], [-10.715, 7.543, 15.635], [-1.425, 8.354, 17.621], [-3.011, 4.131, 17.728], [-4.493, 10.132, 17.533], [-5.851, 5.479, 17.593], [-7.613, 11.443, 17.665], [-9.109, 7.029, 17.793], [-3.958, 7.422, 17.521], [-2.088, 11.284, 17.202], [-6.803, 8.656, 17.51], [-5.213, 12.949, 17.427], [-9.818, 9.756, 17.482], [-8.34, 14.234, 17.678], [-2.206, 6.304, 19.91], [-0.667, 10.656, 19.91], [-5.283, 7.755, 19.91], [-3.744, 12.106, 19.91], [-8.36, 9.205, 19.91], [-6.822, 13.557, 19.91], [-2.975, 9.205, 19.91], [-4.514, 4.854, 19.91], [-6.052, 10.656, 19.91], [-7.591, 6.304, 19.91], [-9.129, 12.106, 19.91], [-10.668, 7.755, 19.91], [-1.437, 8.48, 22.234], [-2.975, 4.128, 22.234], [-4.514, 9.931, 22.234], [-6.052, 5.579, 22.234], [-7.591, 11.381, 22.234], [-9.129, 7.03, 22.234], [-3.744, 7.03, 22.234], [-2.206, 11.381, 22.234], [-6.822, 8.48, 22.234], [-5.283, 12.832, 22.234], [-9.898, 9.931, 22.234], [-8.36, 14.282, 22.234]]}, "structure_relaxed_by_DFT": {"cell_angstrom": [[3.077, 8.703, 0.0], [-9.231, 4.352, 0.0], [0.0, 0.0, 27.735]], "elements": ["C", "C", "C", "C", "C", "C", "C", "Si", "Si", "Si", "Si", "Si", "Si", "Si", "C", "C", "C", "C", "C", "C", "C", "Si", "Si", "Si", "Si", "Si", "Si", "Si", "C", "C", "C", "C", "C", "C", "C", "Si", "Si", "Si", "Si", "Si", "Si", "Si", "C", "C", "C", "C", "C", "C", "C", "Si", "Si", "Si", "Si", "Si", "Si", "Si", "C", "C", "C", "C", "C", "C", "C", "Si", "Si", "Si", "Si", "Si", "Si", "Si", "C", "C", "C", "C", "C", "C", "C", "Si", "Si", "Si", "Si", "Si", "Si", "Si", "Mg", "Mg", "Mg", "Mg", "Mg", "Mg", "Ag", "Ag", "Ag", "Ag", "Ag", "Ag", "Mg", "Mg", "Mg", "Mg", "Mg", "Mg", "Ag", "Ag", "Ag", "Ag", "Ag", "Ag", "Mg", "Mg", "Mg", "Mg", "Mg", "Mg", "Ag", "Ag", "Ag", "Ag", "Ag", "Ag", "Mg", "Mg", "Mg", "Mg", "Mg", "Mg", "Ag", "Ag", "Ag", "Ag", "Ag", "Ag"], "positions_angstrom": [[-4.609, 7.654, 5.5], [-4.609, 12.006, 5.5], [-1.532, 7.654, 5.5], [-4.609, 3.303, 5.5], [-7.686, 7.654, 5.5], [1.545, 7.654, 5.5], [-1.532, 3.303, 5.5], [-6.147, 4.153, 5.724], [-6.147, 8.504, 5.724], [-3.07, 4.153, 5.724], [-3.07, 8.504, 5.724], [-6.147, 12.856, 5.724], [0.007, 4.153, 5.724], [0.007, 8.504, 5.724], [-6.15, 5.474, 7.006], [-6.15, 9.826, 7.006], [-3.073, 5.474, 7.006], [-3.073, 9.826, 7.006], [0.004, 1.123, 7.006], [0.004, 5.474, 7.006], [0.004, 9.826, 7.006], [-4.612, 6.537, 6.974], [-4.612, 10.889, 6.974], [-1.535, 6.537, 6.974], [-4.612, 2.186, 6.974], [-7.689, 6.537, 6.974], [1.542, 6.537, 6.974], [-1.535, 2.186, 6.974], [-4.616, 7.615, 8.569], [-4.616, 11.967, 8.569], [-1.539, 7.615, 8.569], [-4.616, 3.264, 8.569], [-7.693, 7.615, 8.569], [1.538, 7.615, 8.569], [-1.539, 3.264, 8.569], [-6.154, 4.352, 8.569], [-6.154, 8.703, 8.569], [-3.077, 4.352, 8.569], [-3.077, 8.703, 8.569], [0.0, 0.0, 8.569], [0.0, 4.352, 8.569], [0.0, 8.703, 8.569], [-6.157, 5.448, 10.094], [-6.156, 9.793, 10.11], [-3.074, 5.452, 10.11], [-3.077, 9.796, 10.101], [-0.001, 1.1, 10.093], [0.004, 5.446, 10.095], [0.001, 9.798, 10.101], [-4.616, 6.531, 10.101], [-4.617, 10.88, 10.101], [-1.536, 6.532, 10.099], [-4.613, 2.181, 10.092], [-7.693, 6.528, 10.102], [1.54, 6.532, 10.096], [-1.54, 2.186, 10.109], [-4.616, 7.617, 11.641], [-4.626, 11.979, 11.635], [-1.538, 7.634, 11.644], [-4.614, 3.303, 11.604], [-7.686, 7.61, 11.658], [1.544, 7.652, 11.632], [-1.538, 3.302, 11.648], [-6.16, 4.354, 11.642], [-6.157, 8.678, 11.655], [-3.07, 4.372, 11.677], [-3.083, 8.704, 11.661], [0.002, 0.022, 11.654], [0.014, 4.341, 11.641], [-0.004, 8.724, 11.671], [-6.155, 5.397, 13.179], [-6.164, 9.77, 13.179], [-3.063, 5.463, 13.221], [-3.078, 9.82, 13.154], [-0.021, 1.114, 13.134], [0.037, 5.458, 13.117], [-0.01, 9.846, 13.136], [-4.62, 6.459, 13.15], [-4.633, 10.8, 13.116], [-1.495, 6.456, 13.084], [-1.564, 10.859, 13.07], [-7.697, 6.432, 13.153], [1.552, 6.468, 13.051], [-1.538, 2.161, 13.149], [-2.589, 6.058, 15.454], [-0.43, 10.093, 15.282], [-5.502, 8.308, 14.88], [-3.739, 12.659, 14.886], [-8.479, 8.983, 14.992], [-6.775, 13.578, 15.134], [-2.822, 8.684, 15.066], [-4.158, 3.974, 14.893], [-6.194, 10.975, 15.331], [-7.52, 6.562, 15.684], [-9.215, 11.761, 15.216], [-10.725, 7.611, 15.538], [-1.449, 8.326, 17.547], [-3.004, 4.148, 17.667], [-4.491, 10.147, 17.429], [-5.864, 5.45, 17.541], [-7.617, 11.444, 17.569], [-9.132, 7.033, 17.702], [-4.009, 7.415, 17.413], [-2.064, 11.269, 17.288], [-6.792, 8.65, 17.488], [-5.231, 12.958, 17.412], [-9.818, 9.774, 17.446], [-8.364, 14.25, 17.64], [-2.208, 6.299, 19.821], [-0.67, 10.65, 19.821], [-5.285, 7.749, 19.821], [-3.747, 12.101, 19.821], [-8.362, 9.2, 19.821], [-6.824, 13.552, 19.821], [-2.977, 9.2, 19.821], [-4.516, 4.848, 19.821], [-6.054, 10.65, 19.821], [-7.593, 6.299, 19.821], [-9.132, 12.101, 19.821], [-10.67, 7.749, 19.821], [-1.439, 8.475, 22.146], [-2.977, 4.123, 22.146], [-4.516, 9.925, 22.146], [-6.054, 5.574, 22.146], [-7.593, 11.376, 22.146], [-9.132, 7.024, 22.146], [-3.747, 7.024, 22.146], [-2.208, 11.376, 22.146], [-6.824, 8.475, 22.146], [-5.285, 12.826, 22.146], [-9.901, 9.925, 22.146], [-8.362, 14.277, 22.146]]}, "run_times": ["search of a film's placings with PET-MAD (132 atoms): 95 s on 16 vCPUs (AMD EPYC).", "r²SCAN+rVV10 relaxation of a slab, 5 runs (48 to 132 atoms): 41 to 618 s each on 16 vCPUs (AMD EPYC, Intel Xeon).", "r²SCAN+rVV10 levels of a slab (132 atoms): 199 s on 16 vCPUs (Intel Xeon)."]}